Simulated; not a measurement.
{"series": "cyclo[CCCH2CH2CCCH2CH]*, on the clean faces of conductors", "what_changes": "the face", "about": "These values are gathered from the members' own records, and the series may have further members that aren't given here. A pair of members is compared in the methods that have both. The methods disagree on it if two put it in opposite orders, each by more than any stated margin, and it's otherwise too close to tell if one is within that margin. Signs are counted likewise. A percentage is null where the mean size is within the margin. Agreement between methods doesn't show that they're right.", "quantities": [{"quantity": "the energy of 8 CH4(g) → cyclo[CCCH2CH2CCCH2CH]* + 12.5 H2(g), in eV", "methods_and_checks": ["Plane-wave PAW DFT. rev-vdW-DF2 made the structures and vibrations, from starts that learned potentials proposed, and r²SCAN+rVV10, optB88-vdW and RPBE are single points on those structures. optB88-vdW is close kin to rev-vdW-DF2, so their agreement shows little, and RPBE has no dispersion, so it binds large fragments too weakly. A star marks what is adsorbed. Each fragment is alone in its cell on a clean face, where a film that grows is crowded and rough. Energies are electronic, with no zero-point energy unless they say so. Against 9 binding energies of H, O and small molecules on Ru, Rh and Ir, derived from measurements, the mean absolute error was 0.33 eV (29% of the mean size) in rev-vdW-DF2, 0.49 (43%) in r²SCAN+rVV10, 0.33 (29%) in optB88-vdW and 0.29 (25%) in RPBE. In rev-vdW-DF2, all of them were too strong. RPBE's error is mostly that of NH₃ and two alkanes, which it binds too weakly or not at all. In rev-vdW-DF2, 7 differences between them of over 0.2 eV (0.61 on average) were 25% off, and 100% had the right sign. So rev-vdW-DF2 missed our pass mark (0.2 eV and 25%, with differences under 50% off and 85% right in sign). Trends between faces are barely tested. No measured case had a halogen, a precursor or a large ligand, or was on Mo or a compound."], "members": [{"member": "Ir(100)", "rev-vdW-DF2": 6.33, "r²SCAN+rVV10": 7.09, "optB88-vdW": 6.56, "RPBE": 9.31}, {"member": "Ir(111)", "rev-vdW-DF2": 6.97, "r²SCAN+rVV10": 7.71, "optB88-vdW": 7.21, "RPBE": 9.98}, {"member": "Ir(211)", "rev-vdW-DF2": 6.71, "r²SCAN+rVV10": 7.41, "optB88-vdW": 6.98, "RPBE": 9.9}, {"member": "Rh(211)", "rev-vdW-DF2": 7.06, "r²SCAN+rVV10": 7.83, "optB88-vdW": 7.26, "RPBE": 10.3}, {"member": "Ru(0001)", "rev-vdW-DF2": 7.07, "r²SCAN+rVV10": 7.96, "optB88-vdW": 7.31, "RPBE": 10.11}], "agreement": {"margin": 0.05, "all methods but RPBE": {"on_each_member's_sign": {"agree": 5, "disagree": 0}, "on_each_pair's_order": {"agree": 8, "disagree": 0, "too_close_to_tell": 2}}, "all methods": {"on_each_member's_sign": {"agree": 5, "disagree": 0}, "on_each_pair's_order": {"agree": 8, "disagree": 1, "too_close_to_tell": 1}}, "r²SCAN+rVV10 against rev-vdW-DF2": {"on_each_member's_sign": {"agree": 5, "disagree": 0}, "on_each_pair's_order": {"agree": 9, "disagree": 0, "too_close_to_tell": 1}, "mean_difference": 0.772, "mean_absolute_difference_as_percent_of_the_mean_size": 11.3, "mean_absolute_difference_in_changes_between_members_as_percent_of_their_mean_size": 22.4}, "optB88-vdW against rev-vdW-DF2": {"on_each_member's_sign": {"agree": 5, "disagree": 0}, "on_each_pair's_order": {"agree": 8, "disagree": 0, "too_close_to_tell": 2}, "mean_difference": 0.236, "mean_absolute_difference_as_percent_of_the_mean_size": 3.5, "mean_absolute_difference_in_changes_between_members_as_percent_of_their_mean_size": 8.2}, "RPBE against rev-vdW-DF2": {"on_each_member's_sign": {"agree": 5, "disagree": 0}, "on_each_pair's_order": {"agree": 9, "disagree": 0, "too_close_to_tell": 1}, "mean_difference": 3.09, "mean_absolute_difference_as_percent_of_the_mean_size": 45.3, "mean_absolute_difference_in_changes_between_members_as_percent_of_their_mean_size": 38.3}}}]}